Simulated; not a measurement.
{"formula": "Ca2Cu5Ga5", "space_group": "Pmmm", "property": "relaxed structure and formation energy", "method": {"name": "r²SCAN", "program": "dft", "known_error": "On alloys and other crystals with few anions or none in our tests, it missed measured formation enthalpies by 0.05 eV per atom and volumes by 1.5% on average. Its competing phases and elements may have used any of our builds. Put on one zero, their energies agreed within 0.13 meV per atom in nine of ten, but about one magnetic run in fifty ended in another state."}, "notes": ["A learned potential took the relaxation's first steps, and DFT finished it. No distortion of lower symmetry was looked for, except any that an order of spins or orbitals brings, so the crystal may be unstable against one.", "The hull is built from a list of measured and predicted phases of these elements, in the same method. Most of those were relaxed by a learned potential and then loosely by DFT, which in a few left the potential's cell as it was.", "In our tests the cohesive energies of 22 transition metals missed by 0.4 eV per atom on average, and a compound carries its elements' errors in proportion.", "The states at the Fermi level are averaged over about 0.1 eV.", "A label such as Ca1 counts that element's sites, in the structure's order.", "The formation energy is relative to fcc Ca, fcc Cu and α-Ga.", "Our list of phases has no other structure of this formula, so none was compared."], "values": {"formation_energy_eV_per_atom": -0.291, "energy_above_hull_meV_per_atom": 52, "cohesive_energy_eV_per_atom": 3.44, "band_gap_eV": 0.0, "states_at_fermi_level_per_eV_per_atom": 0.32, "unenhanced_sommerfeld_coefficient_mJ_per_K2_per_mol_of_atoms": 0.75, "density_g_per_cm3": 6.33, "volume_Å3_per_atom": 16.31, "magnetic_order": "none", "dimensions_of_bonding": 3, "is_polar": false, "nearest_neighbours_Å": {"Cu–Ga": 2.48, "Ga–Ga": 2.65, "Ca–Ga": 2.93}, "neighbours": {"Ca1": "10 Ga (2 at 3.12, 4 at 3.14 and 4 at 3.30 Å), 8 Cu at 3.35 Å and 2 Ca at 4.00 Å", "Ca2": "6 Ga (2 at 2.93 and 4 at 3.04 Å) and 12 Cu (4 at 3.30 and 8 at 3.33 Å)", "Cu1": "4 Ga at 2.53 Å, 4 Cu at 2.65 Å and 4 Ca at 3.30 Å [icosahedron]", "Cu2": "5 Ga (2 at 2.48, 2 at 2.50 and 1 at 2.70 Å), 3 Cu (1 at 2.59 and 2 at 2.65 Å) and 4 Ca (2 at 3.33 and 2 at 3.35 Å) [icosahedron]", "Ga1": "4 Ga at 2.65 Å, 4 Cu at 2.70 Å and 4 Ca at 3.30 Å [distorted icosahedron]", "Ga2": "6 Cu (4 at 2.50 and 2 at 2.53 Å), 3 Ga (2 at 2.97 and 1 at 3.09 Å) and 3 Ca (2 at 3.04 and 1 at 3.12 Å)", "Ga3": "4 Cu at 2.48 Å, 4 Ga (2 at 2.65 and 2 at 2.97 Å) and 3 Ca (1 at 2.93 and 2 at 3.14 Å)"}, "lowest_mixture_of_other_formulas": [{"formula": "CaCu9Ga4", "space_group": "I4/mcm", "share_of_atoms": 0.583, "formation_energy_eV_per_atom": -0.201, "structure_is_from": "Alexandria"}, {"formula": "CaGa2", "space_group": "P6_3/mmc", "share_of_atoms": 0.375, "formation_energy_eV_per_atom": -0.601, "structure_is_from": "the Materials Project"}, {"formula": "Cu", "share_of_atoms": 0.042}], "energy_above_that_mixture_meV_per_atom": 52}, "structure": {"cell": {"a": 3.999, "b": 5.246, "c": 9.329}, "sites": [["Ca", "1a", 0, 0, 0], ["Ca", "1g", 0, 0.5, 0.5], ["Cu", "1d", 0.5, 0, 0.5], ["Cu", "4v", 0.5, 0.2471, 0.2518], ["Ga", "1f", 0.5, 0.5, 0], ["Ga", "2q", 0, 0, 0.3344], ["Ga", "2r", 0, 0.5, 0.1857]], "relaxed_in": "r²SCAN", "before_relaxation": {"source": "a calculated one from the Alexandria database", "space_group": "Pmmm", "cell": {"a": 4.056, "b": 5.302, "c": 9.466}, "sites": [["Ca", "1a", 0, 0, 0], ["Ca", "1g", 0, 0.5, 0.5], ["Cu", "1d", 0.5, 0, 0.5], ["Cu", "4v", 0.5, 0.2492, 0.2545], ["Ga", "1f", 0.5, 0.5, 0], ["Ga", "2q", 0, 0, 0.336], ["Ga", "2r", 0, 0.5, 0.1844]]}}, "notes_on_the_results": {"notes": ["No lower state came from starting with parallel spins."]}, "run_times": {"relaxation_and_ground_state": ["The learned potential PET-MAD, first guess at the structure, which DFT may not use (12 atoms): 11 s on 4 vCPUs (Intel Xeon).", "r²SCAN single point, 5 runs (12 atoms): from 14 s (168 k-points, light settings) to 35 s (448 k-points) on 4 vCPUs (AMD EPYC), summing to 1.8 min.", "r²SCAN relaxation (12 atoms, 210 k-points, 5 steps): 10 s on 16 vCPUs (AMD EPYC).", "r²SCAN single point with band energies (12 atoms, 210 k-points, bands at 210 k-points): 13 s on 16 vCPUs (AMD EPYC).", "Together these used 14 vCPU-minutes."]}}